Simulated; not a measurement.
{"formula": "MgGeO3", "space_group": "Pbca", "property": "point defect", "of": {"defect": "interstitial O"}, "method": {"name": "HSE06 supercell at one k-point, with the atoms held where r²SCAN left them after a search in PBEsol, and corrected for its size", "program": "VASP 6.6.1, with our DFT code for the band gap and the permittivities, and pydefect 0.10.1 for the correction", "known_error": "This sort of defect wasn't checked systematically, but donors' levels deeper than 0.1 eV were 0.3 eV from measured ones on average, and anion vacancies' 0.5 eV."}, "notes": ["Charges from +2 to −2 were calculated, in a supercell of 160 atoms whose images lie 10.4 Å apart. There, at one mean-value k-point, away from Γ, VASP relaxed 16 defect structures with PBEsol, and then, with r²SCAN, the best at each charge that the defect held. A relaxation stops, often at its first step in the second functional, once it is predicted to gain under 4 meV more in the first or 8 meV in the second, and that gain is counted. One that runs out of steps may have up to 50 meV left. The size correction (after Kumagai and Oba) uses a static permittivity of 7.6 to 8.0 by axis.", "Only its likeliest places were calculated, so a lower one may have been missed.", "The remaining notes are on the crystal's structure and ground state.", "A real form can lie above another if it is made at high pressure or temperature. DFT can also misrank two forms, as r²SCAN puts rutile above anatase, and hcp Co above bcc.", "The gap in r²SCAN is typically 20 to 30% too narrow, by our tests."], "caution": "Some of these results are doubtful; see the notes after them.", "structure": {"cell": {"a": 5.344, "b": 18.852, "c": 8.947}, "sites": [["Mg", "8c", 0.1506, 0.1233, 0.1569], ["Mg", "8c", 0.1583, 0.1222, 0.5115], ["Ge", "8c", 0.0406, 0.7293, 0.6547], ["Ge", "8c", 0.1939, 0.0278, 0.8398], ["O", "8c", 0.0195, 0.6791, 0.1596], ["O", "8c", 0.0335, 0.6871, 0.4853], ["O", "8c", 0.1283, 0.5557, 0.678], ["O", "8c", 0.1616, 0.1931, 0.7085], ["O", "8c", 0.1696, 0.5696, 0.988], ["O", "8c", 0.184, 0.5647, 0.3379]], "relaxed_in": "r²SCAN", "starting_structure": "a calculated one from the Materials Project"}, "values": {"stable_charges": null, "transition_levels": null}, "ground_state": {"method": "r²SCAN", "program": "our DFT code", "energy_above_hull_meV_per_atom": 6, "magnetic_order": "none"}, "notes_on_the_results": {"notes": ["VASP then ran HSE06 on five of the defect's structures and on the perfect cell, with the atoms held. Those are the states that were stable in r²SCAN or might become so, and the hybrid hasn't tested any other charge. The valence-band top is the perfect cell's highest level, moved by r²SCAN's step from its k-point to the true top, and the gap of 5.0 eV is HSE06's by our DFT code.", "Its levels in HSE06 aren't settled, since not every run finished soundly.", "Counting from the valence-band top, the study from r²SCAN's energies, in the same gap, has (+1/0) at 1.16 eV; (0/−1) at 2.50 eV; (−1/−2) at 3.10 eV.", "These further numbers aren't settled. By HSE06's own states, at +1, 0, −1 and −2, (+1/0) lies 1.08 eV above the valence-band top, (0/−1) lies 2.39 eV below the conduction-band bottom and (−1/−2) lies 1.95 eV below the conduction-band bottom.", "The remaining notes are on the crystal's structure and ground state.", "The crystal lies 6 meV per atom above another structure of this formula, a measured one (COD 9000963) in space group C2/c."]}, "run_times": {"this_property": ["Our DFT code, r²SCAN single point (80 atoms, 12 k-points): 13 s on 16 vCPUs (AMD EPYC).", "Our DFT code, HSE06 single point (80 atoms, 8 k-points): 3.9 min on 32 vCPUs (AMD EPYC).", "Our DFT code, r²SCAN single point with band energies (80 atoms, 24 k-points, bands at 4 k-points): 32 s on 16 vCPUs (AMD EPYC).", "Our DFT code, r²SCAN DFPT Γ-point phonons, permittivity and Born charges with their ground state (80 atoms, 12 k-points, further k-points of its own for the field's response): 18 min on 16 vCPUs (Intel Xeon).", "pydefect, finite-size charge corrections, 18 runs: 2 to 4 s each on 4 vCPUs, summing to 49 s.", "Its runs, timed or not, include those on the perfect crystal, and the semilocal search for the defect's structures."]}}